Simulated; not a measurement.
{"formula": "SnIr2S5", "space_group": "P2/m", "property": "electric field gradients and quadrupole couplings", "method": {"name": "r²SCAN+rVV10", "program": "dft", "known_error": "These runs use's own PAW data, which differ from the ground state's."}, "notes": ["The gradients are for atoms at rest. Vzz is the tensor's principal value of largest size. A coupling is the size of eQVzz/h, for the isotope's tabulated quadrupole moment Q (Stone, IAEA, INDC(NDS)-0833, 2021). A site's number counts its element's sites in the structure's order.", "Spin–orbit coupling is left out, which can move the gradients at and beside Sn and Ir. In our tests it moved some heavy elements' by next to nothing, and Bi's in Bi₂Se₃ by over half.", "The remaining notes are on the crystal's structure and ground state.", "The gap in r²SCAN+rVV10 is typically 20 to 30% too narrow, by our tests."], "caution": "Some of these results are doubtful; see the notes after them.", "structure": {"cell": {"a": 7.27, "b": 3.59, "c": 12.171, "beta": 102.78}, "sites": [["Sn", "2m", 0.1696, 0, 0.3439], ["Ir", "2m", 0.2499, 0, 0.1441], ["Ir", "2n", 0.2559, 0.5, 0.8526], ["S", "2m", 0.1842, 0, 0.7189], ["S", "2m", 0.3424, 0, 0.9737], ["S", "2n", 0.0427, 0.5, 0.0992], ["S", "2n", 0.245, 0.5, 0.4757], ["S", "2n", 0.4618, 0.5, 0.2154]], "relaxed_in": "r²SCAN+rVV10", "starting_structure": "a guess, made by putting other elements into another crystal's structure, and relaxing or resizing it with learned potentials"}, "values": {"sites": {"Sn": {"Vzz_1e21_V_per_m2": -18.8, "asymmetry": 0.62}, "Ir1": {"Vzz_1e21_V_per_m2": 9.88, "asymmetry": 0.01, "Vzz_axis": "at 82° to its shortest bond (to S)", "isotope": "191Ir", "quadrupole_coupling_size_MHz": 195, "highest_NQR_line_MHz": 97.5}, "Ir2": {"Vzz_1e21_V_per_m2": -8.35, "asymmetry": 0.96, "Vzz_axis": "along b", "isotope": "191Ir", "quadrupole_coupling_size_MHz": 165, "highest_NQR_line_MHz": 94.1}, "S1": {"Vzz_1e21_V_per_m2": -10.4, "asymmetry": 0.07, "isotope": "33S", "quadrupole_coupling_size_MHz": 17.4, "highest_NQR_line_MHz": 8.7}, "S2": {"Vzz_1e21_V_per_m2": 13.5, "asymmetry": 0.04, "isotope": "33S", "quadrupole_coupling_size_MHz": 22.6, "highest_NQR_line_MHz": 11.3}, "S3": {"Vzz_1e21_V_per_m2": 11.5, "asymmetry": 0.26, "isotope": "33S", "quadrupole_coupling_size_MHz": 19.3, "highest_NQR_line_MHz": 9.74}, "S4": {"Vzz_1e21_V_per_m2": -16.0, "asymmetry": 0.17, "isotope": "33S", "quadrupole_coupling_size_MHz": 26.8, "highest_NQR_line_MHz": 13.5}, "S5": {"Vzz_1e21_V_per_m2": -13.2, "asymmetry": 0.3, "isotope": "33S", "quadrupole_coupling_size_MHz": 22.1, "highest_NQR_line_MHz": 11.2}}}, "ground_state": {"method": "r²SCAN+rVV10", "program": "dft", "energy_above_hull_meV_per_atom": 0, "magnetic_order": "none"}, "notes_on_the_results": {"notes": ["By Löwdin's projections in the DFT code, Ir1's d orbitals hold 7.91 electrons, and dxy + dx²−y² − (dxz + dyz)/2 − dz² is +0.02, with z along the axis of Vzz; Ir2's d orbitals hold 7.83 electrons, and dxy + dx²−y² − (dxz + dyz)/2 − dz² is +0.04, with z along the axis of Vzz. These counts move charge from anions to cations, so they compare only between sites with like neighbours, and to about 0.03 electron. A positive imbalance makes Vzz more positive, but uneven p orbitals, which aren't counted, often outweigh it.", "The gradient at Ir1 and Ir2 is less sure than the known error says.", "Where the asymmetry is near 1, Vzz's sign and axis say little."]}, "run_times": {"this_property": ["r²SCAN+rVV10 single point with electric field gradients (16 atoms, 120 k-points): 44 s on 4 vCPUs (Intel Xeon).", "r²SCAN+rVV10 single point (16 atoms, 120 k-points): 12 s on 16 vCPUs (AMD EPYC).", "Together these used 6.1 vCPU-minutes."]}}